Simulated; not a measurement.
{"formula": "SrB2O4", "space_group": "Pbcn", "property": "point defect", "of": {"defect": "O vacancy", "site": ["O", "8d", 0.091, 0.2364, 0.5944]}, "method": {"name": "HSE06 supercell at one k-point, with the atoms held where r²SCAN left them after a search in PBEsol, and corrected for its size", "program": "VASP 6.6.1, with our DFT code for the band gap and the permittivities, and pydefect 0.10.1 for the correction", "known_error": "Seven anion vacancies' levels were 0.5 eV from measured ones on average."}, "notes": ["Charges from +2 to −2 were calculated, in a supercell of 112 atoms whose images lie 10.9 Å apart. There, at one mean-value k-point, away from Γ, VASP relaxed twelve defect structures with PBEsol, and then, with r²SCAN, the best at each charge that the defect held. A relaxation stops, often at its first step in the second functional, once it is predicted to gain under 4 meV more in the first or 8 meV in the second, and that gain is counted. One that runs out of steps may have up to 50 meV left. The size correction (after Kumagai and Oba) uses a static permittivity of 5.4 to 7.4 by axis. Of two sites it is on the one that is lowest at a charge of +2, by 1.33 eV in PBEsol. Its other charges were started only there, and on another site its levels may differ.", "Only the nearest neighbours are listed, so longer bonds may be left out.", "The remaining notes are on the crystal's structure and ground state.", "A real form can lie above another if it is made at high pressure or temperature. DFT can also misrank two forms, as r²SCAN puts rutile above anatase, and hcp Co above bcc.", "The gap in r²SCAN is typically 20 to 30% too narrow, by our tests."], "caution": "Some of these results are doubtful; see the notes after them.", "values": {"host_band_gap_eV": 6.83, "stable_charges": [2, 0, -1], "transition_levels": [{"charges": "+2/0", "above_valence_band_eV": 3.66, "below_conduction_band_eV": 3.17}, {"charges": "0/-1", "above_valence_band_eV": 6.68, "below_conduction_band_eV": 0.15}]}, "structure": {"cell": {"a": 12.033, "b": 4.343, "c": 6.583}, "sites": [["Sr", "4c", 0, 0.2382, 0.25], ["B", "8d", 0.1943, 0.3305, 0.6262], ["O", "8d", 0.091, 0.2364, 0.5944], ["O", "8d", 0.2112, 0.3503, 0.1471]], "relaxed_in": "r²SCAN", "starting_structure": "a measured one from the Crystallography Open Database"}, "ground_state": {"method": "r²SCAN", "program": "our DFT code", "energy_above_hull_meV_per_atom": 7, "magnetic_order": "none"}, "notes_on_the_results": {"notes": ["VASP then ran HSE06 on four of the defect's structures and on the perfect cell, with the atoms held. Those are the states that were stable in r²SCAN or might become so, and the hybrid hasn't tested any other charge. The valence-band top is the perfect cell's highest level, moved by r²SCAN's step from its k-point to the true top, and the gap of 6.8 eV is HSE06's by our DFT code.", "As the Fermi level rises through the gap, the defect's charge goes from +2 to 0, then −1. (+2/0) lies 3.66 eV above the valence-band top and 3.17 eV below the conduction-band bottom. It takes more than one electron at once (negative U), and there the charge +1 lies 0.29 eV higher. (0/−1) lies 6.68 eV above the valence-band top and 0.15 eV below the conduction-band bottom.", "Counting from the valence-band top, the study from r²SCAN's energies, in the same gap, has (+2/0) at 3.54 eV; (0/−1) at 6.57 eV.", "At a charge of +2, one B atom nearby moves 1.0 Å away from the site, and then has 3 O at 1.30 to 1.44 Å. At a charge of 0, its nearest B (at first 1.33 Å away) moves about 0.15 Å inwards. At a charge of −1, with one unpaired electron and 59% of the atoms' spin on one B, its nearest B (at first 1.33 Å away) moves about 0.25 Å inwards.", "In the study in r²SCAN, the last electron at a charge of −1 is bound hardly more deeply, if at all, than one that traps itself in the perfect crystal, which gains 0.53 eV with its self-interaction avoided. So it may belong or pass to the host, and that charge may not be stable. HSE06 often makes so wide a gap too narrow, by a few tenths of an eV or, in the widest, by over 2 eV, so levels may lie further from one edge or both than is given, and one just inside the true gap may be missed.", "The remaining notes are on the crystal's structure and ground state.", "The crystal lies 7 meV per atom above another structure of this formula, one built by analogy with a form of SrB₂S₄, in space group P2_1/c."]}, "run_times": {"this_property": ["Our DFT code, r²SCAN single point (28 atoms, 24 k-points): 12 s on 4 vCPUs (Intel Xeon 6975P-C).", "Our DFT code, HSE06 single point with band energies (28 atoms, 30 k-points, bands at 1 k-point): 88 s on 16 vCPUs (AMD EPYC).", "Our DFT code, r²SCAN single point with band energies (28 atoms, 64 k-points, bands at 4 k-points): 18 s on 4 vCPUs (AMD EPYC).", "Our DFT code, r²SCAN DFPT Γ-point phonons, permittivity and Born charges with their ground state (28 atoms, 24 k-points, further k-points of its own for the field's response): 5 s on one H100 GPU.", "pydefect, finite-size charge corrections, 17 runs: 2 to 4 s each on 4 vCPUs, summing to 44 s.", "Its runs, timed or not, include those on the perfect crystal, and the semilocal search for the defect's structures."]}}